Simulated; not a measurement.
{"pair": "O–S", "atomic_numbers": [8, 16], "series": ["Short-range repulsion between O and another atom", "Short-range repulsion between S and another atom"], "about": "The energy of two neutral atoms as they're pushed together, over that of the separate atoms in the same method. It sets how an ion scatters and slows in plasma etching, sputtering and implantation. Each value is that of the lowest electronic state found with the nuclei at rest. A real collision can be too fast to stay in that state, and can eject electrons, and in a solid the neighbours change the last few eV.", "method": "All-electron calculations in PySCF, spin-unrestricted, with scalar relativity (spin-free X2C), Gaussian nuclei, density fitting and no spin–orbit coupling. The basis is Dyall's uncontracted all-electron triple-zeta one, to which we added even-tempered diffuse functions, and d and f functions in its gaps. It has no counterpoise correction. Of the functionals, r²SCAN is the main one, and only ωB97M-V has a term for dispersion.", "search": "At each distance r²SCAN searched the spins and the numbers of filled σ, π, δ and φ orbitals, in the like double-zeta basis, with real orbitals and the symmetry C2v. It moved one electron at a time, tried the neighbouring distances' configurations and orbitals, and tried opposite spins on the two atoms. The other methods ranked up to twelve of its configurations within 2 eV of its lowest, in that basis. Its own lowest few and each of theirs were then run in the triple-zeta basis, where each method gives its lowest. They all start from r²SCAN's orbitals, so they can miss a state that it puts higher or lacks, as where Hartree–Fock would part the two spins further, or slide into another of the same symmetry. No solution's stability was tested, so one may be a saddle point, and too high. For each free atom, up to eight within 2 eV were run in every method. A d-block atom was also run from every high-spin filling of its s and d orbitals, and of their hybrids. Under about 100 eV, Hartree–Fock then made a like search of its own for the pair, and gives the lower of its two results. MP2 and CCSD(T) weren't run on that search's states.", "correlated_methods": "CCSD(T) is unrestricted MP2 in the triple-zeta basis, plus the difference between CCSD(T) and MP2 in the double-zeta one, without its highest empty orbitals. For the pair it's the lowest over the configurations that are lowest in r²SCAN, ωB97M-V or MP2. A run with an amplitude over 0.6 has broken down, and isn't counted, for the pair or for an atom. CCSD(T) also needs the same Hartree–Fock determinant in both bases. So under 100 eV it isn't given where a jump in the difference between their MP2 correlation energies suggests otherwise, as at about 0.2% of points. MP2 and CCSD(T) correlate all 24 electrons.", "formulas": "ZBL, Kr–C and Molière aren't calculations of this pair. They're the general screened Coulomb formulas that simulators of sputtering and implantation use, with the last two on Firsov's screening length, as in SDTrimSP's manual (Mutzke et al., report IPP 2019-02).", "numerical_checks": "A sample of 89 pairs was searched again, about twice as widely. Atoms with open d shells are the hardest to search, and there is one such atom in 39 of those pairs, and two in 14. Of the sample's 1845 distances, the second search was over 0.05 eV lower at 5 (at worst by 0.08 eV, for Mg–La at 2.2 Å, or 4% of its energy of 2.11 eV), and the first at 4 (at worst by 0.12 eV, for Br–Zr at 2 Å, or 7.1% of its energy of -1.67 eV). At 24 test geometries of 12 pairs, a much finer grid, exact integrals on the same density, and dropping fewer nearly dependent functions each moved r²SCAN's repulsion by at most 0.004 eV, and at most 0.7%.", "lab_check": "This sort of pair hasn't been checked against measurements, which we have only for pairs of noble gases. Pairs of noble gases missed our check against 26 curves of 14 pairs, which were fitted to the scattering of fast beams between 1954 and 1974, and mostly come from one review (Leonas, Sov. Phys. Usp. 15, 266 (1973)). At the middles of those curves, from 0.4 to 78 eV, r²SCAN's closest approach is off by a mean 5.4% (the mark was 5%, the signed mean is +3.7% and the worst 13%), CCSD(T)'s by 5.4% and the ZBL formula's by 9.7%. In its changes between pairs, of a mean 0.61 Å, r²SCAN is off by 21% (the mark was a third), with the right sign in 219 of the 222 over 0.1 Å.", "free_atoms_in_r²SCAN": {"O": {"spin": 2, "highest_filled_level_eV": -7.9}, "S": {"spin": 2, "highest_filled_level_eV": -6.39}}, "energies_eV": [{"distance_Å": 0.1, "r²SCAN": 9594.4, "LDA": 9584.3, "PBE0": 9593.8, "ωB97M-V": 9596.5, "Hartree–Fock": 9603.8, "MP2": 9595.0, "CCSD(T)": 9596.5, "ZBL": 9216.1, "Kr–C": 9612.7, "Molière": 9173.8}, {"distance_Å": 0.125, "r²SCAN": 6741.3, "LDA": 6730.4, "PBE0": 6740.5, "ωB97M-V": 6742.7, "Hartree–Fock": 6750.6, "MP2": 6741.4, "CCSD(T)": 6743.3, "ZBL": 6427.4, "Kr–C": 6729.8, "Molière": 6435.5}, {"distance_Å": 0.15, "r²SCAN": 4987.3, "LDA": 4976.2, "PBE0": 4986.4, "ωB97M-V": 4988.5, "Hartree–Fock": 4997.6, "MP2": 4987.9, "CCSD(T)": 4989.6, "ZBL": 4704.2, "Kr–C": 4950.0, "Molière": 4740.3}, {"distance_Å": 0.2, "r²SCAN": 2989.1, "LDA": 2979.3, "PBE0": 2988.6, "ωB97M-V": 2990.4, "Hartree–Fock": 2999.0, "MP2": 2990.7, "CCSD(T)": 2992.0, "ZBL": 2766.2, "Kr–C": 2951.6, "Molière": 2836.3}, {"distance_Å": 0.25, "r²SCAN": 1902.8, "LDA": 1894.8, "PBE0": 1902.3, "ωB97M-V": 1903.8, "Hartree–Fock": 1910.3, "MP2": 1903.8, "CCSD(T)": 1904.8, "ZBL": 1763.2, "Kr–C": 1915.7, "Molière": 1854.9}, {"distance_Å": 0.3, "r²SCAN": 1259.2, "LDA": 1252.4, "PBE0": 1258.7, "ωB97M-V": 1259.8, "Hartree–Fock": 1264.9, "MP2": 1259.5, "CCSD(T)": 1260.3, "ZBL": 1185.7, "Kr–C": 1313.9, "Molière": 1289.7}, {"distance_Å": 0.35, "r²SCAN": 864.3, "LDA": 858.3, "PBE0": 863.9, "ωB97M-V": 864.8, "Hartree–Fock": 869.1, "MP2": 864.4, "CCSD(T)": 865.0, "ZBL": 829.1, "Kr–C": 936.6, "Molière": 937.6}, {"distance_Å": 0.4, "r²SCAN": 615.1, "LDA": 609.6, "PBE0": 614.7, "ωB97M-V": 615.4, "Hartree–Fock": 619.4, "MP2": 615.1, "CCSD(T)": 615.7, "ZBL": 597.7, "Kr–C": 687.2, "Molière": 704.9}, {"distance_Å": 0.45, "r²SCAN": 453.2, "LDA": 448.0, "PBE0": 452.8, "ωB97M-V": 453.4, "Hartree–Fock": 457.2, "MP2": 453.2, "CCSD(T)": 453.8, "ZBL": 441.6, "Kr–C": 515.7, "Molière": 543.7}, {"distance_Å": 0.5, "r²SCAN": 344.6, "LDA": 339.9, "PBE0": 344.3, "ωB97M-V": 344.8, "Hartree–Fock": 348.6, "MP2": 344.8, "CCSD(T)": 345.3, "ZBL": 333.0, "Kr–C": 394.1, "Molière": 427.7}, {"distance_Å": 0.6, "r²SCAN": 212.9, "LDA": 209.4, "PBE0": 212.8, "ωB97M-V": 213.3, "Hartree–Fock": 216.6, "MP2": 213.5, "CCSD(T)": 213.8, "ZBL": 198.8, "Kr–C": 240.3, "Molière": 276.4}, {"distance_Å": 0.7, "r²SCAN": 123.5, "LDA": 120.8, "PBE0": 123.4, "ωB97M-V": 123.8, "Hartree–Fock": 126.4, "MP2": 123.4, "CCSD(T)": 123.8, "ZBL": 124.9, "Kr–C": 153.4, "Molière": 185.9}, {"distance_Å": 0.8, "r²SCAN": 65.99, "LDA": 63.78, "PBE0": 65.94, "ωB97M-V": 66.21, "Hartree–Fock": 68.38, "MP2": 65.86, "CCSD(T)": 66.29, "ZBL": 81.48, "Kr–C": 101.5, "Molière": 128.4}, {"distance_Å": 0.9, "r²SCAN": 32.69, "LDA": 30.82, "PBE0": 32.72, "ωB97M-V": 32.91, "Hartree–Fock": 34.97, "MP2": 32.6, "CCSD(T)": 33.02, "ZBL": 54.74, "Kr–C": 69.09, "Molière": 90.34}, {"distance_Å": 1.0, "r²SCAN": 13.99, "LDA": 12.31, "PBE0": 14.07, "ωB97M-V": 14.19, "Hartree–Fock": 16.31, "MP2": 13.94, "CCSD(T)": 14.34, "ZBL": 37.64, "Kr–C": 48.14, "Molière": 64.47}, {"distance_Å": 1.1, "r²SCAN": 3.708, "LDA": 2.136, "PBE0": 3.818, "ωB97M-V": 3.891, "Hartree–Fock": 6.163, "MP2": 3.69, "CCSD(T)": 4.091, "ZBL": 26.39, "Kr–C": 34.19, "Molière": 46.51}, {"distance_Å": 1.2, "r²SCAN": -1.744, "LDA": -3.265, "PBE0": -1.607, "ωB97M-V": -1.57, "Hartree–Fock": 0.9, "MP2": -1.732, "CCSD(T)": -1.333, "ZBL": 18.8, "Kr–C": 24.66, "Molière": 33.84}, {"distance_Å": 1.3, "r²SCAN": -4.432, "LDA": -5.931, "PBE0": -4.261, "ωB97M-V": -4.251, "Hartree–Fock": -1.558, "MP2": -4.391, "CCSD(T)": -3.993, "ZBL": 13.59, "Kr–C": 18.02, "Molière": 24.81}], "closest_approach": {"about": "The turning point of a head-on collision with that energy in the centre-of-mass frame, by interpolating each method's energies.", "values": [{"energy_eV": 1, "distance_Å": {"r²SCAN": 1.141, "LDA": 1.116, "PBE0": 1.143, "ωB97M-V": 1.144, "Hartree–Fock": 1.197, "MP2": 1.141, "CCSD(T)": 1.148, "ZBL": 2.265, "Kr–C": 2.348, "Molière": 2.423}, "formulas'_errors_in_%_of_r²SCAN's_distance": {"ZBL": 98.4, "Kr–C": 105.7, "Molière": 112.3}, "of_the_methods_but_Hartree–Fock": {"spread_in_%_of_r²SCAN's_distance": 2.8, "against_ZBL": "all stop the atoms closer together"}}, {"energy_eV": 3, "distance_Å": {"r²SCAN": 1.11, "LDA": 1.088, "PBE0": 1.112, "ωB97M-V": 1.113, "Hartree–Fock": 1.151, "MP2": 1.11, "CCSD(T)": 1.116, "ZBL": 1.821, "Kr–C": 1.929, "Molière": 2.024}, "formulas'_errors_in_%_of_r²SCAN's_distance": {"ZBL": 64.1, "Kr–C": 73.8, "Molière": 82.4}, "of_the_methods_but_Hartree–Fock": {"spread_in_%_of_r²SCAN's_distance": 2.4, "against_ZBL": "all stop the atoms closer together"}}, {"energy_eV": 10, "distance_Å": {"r²SCAN": 1.032, "LDA": 1.018, "PBE0": 1.033, "ωB97M-V": 1.034, "Hartree–Fock": 1.055, "MP2": 1.032, "CCSD(T)": 1.035, "ZBL": 1.398, "Kr–C": 1.497, "Molière": 1.603}, "formulas'_errors_in_%_of_r²SCAN's_distance": {"ZBL": 35.5, "Kr–C": 45.1, "Molière": 55.4}, "of_the_methods_but_Hartree–Fock": {"spread_in_%_of_r²SCAN's_distance": 1.7, "against_ZBL": "all stop the atoms closer together"}}, {"energy_eV": 30, "distance_Å": {"r²SCAN": 0.911, "LDA": 0.903, "PBE0": 0.911, "ωB97M-V": 0.912, "Hartree–Fock": 0.921, "MP2": 0.911, "CCSD(T)": 0.913, "ZBL": 1.063, "Kr–C": 1.14, "Molière": 1.239}, "formulas'_errors_in_%_of_r²SCAN's_distance": {"ZBL": 16.7, "Kr–C": 25.0, "Molière": 35.9}, "of_the_methods_but_Hartree–Fock": {"spread_in_%_of_r²SCAN's_distance": 1.0, "against_ZBL": "all stop the atoms closer together"}}, {"energy_eV": 100, "distance_Å": {"r²SCAN": 0.735, "LDA": 0.731, "PBE0": 0.735, "ωB97M-V": 0.736, "Hartree–Fock": 0.739, "MP2": 0.735, "CCSD(T)": 0.736, "ZBL": 0.751, "Kr–C": 0.804, "Molière": 0.871}, "formulas'_errors_in_%_of_r²SCAN's_distance": {"ZBL": 2.2, "Kr–C": 9.3, "Molière": 18.4}, "of_the_methods_but_Hartree–Fock": {"spread_in_%_of_r²SCAN's_distance": 0.6, "against_ZBL": "all stop the atoms closer together"}}, {"energy_eV": 300, "distance_Å": {"r²SCAN": 0.528, "LDA": 0.525, "PBE0": 0.528, "ωB97M-V": 0.528, "Hartree–Fock": 0.531, "MP2": 0.528, "CCSD(T)": 0.529, "ZBL": 0.519, "Kr–C": 0.554, "Molière": 0.58}, "formulas'_errors_in_%_of_r²SCAN's_distance": {"ZBL": -1.6, "Kr–C": 4.9, "Molière": 9.9}, "of_the_methods_but_Hartree–Fock": {"spread_in_%_of_r²SCAN's_distance": 0.7, "against_ZBL": "all stop the atoms farther apart"}}, {"energy_eV": 1000, "distance_Å": {"r²SCAN": 0.33, "LDA": 0.3292, "PBE0": 0.33, "ωB97M-V": 0.3301, "Hartree–Fock": 0.3307, "MP2": 0.33, "CCSD(T)": 0.3301, "ZBL": 0.3232, "Kr–C": 0.34, "Molière": 0.3394}, "formulas'_errors_in_%_of_r²SCAN's_distance": {"ZBL": -2.1, "Kr–C": 3.0, "Molière": 2.8}, "of_the_methods_but_Hartree–Fock": {"spread_in_%_of_r²SCAN's_distance": 0.3, "against_ZBL": "all stop the atoms farther apart"}}, {"energy_eV": 3000, "distance_Å": {"r²SCAN": 0.1996, "LDA": 0.1993, "PBE0": 0.1996, "ωB97M-V": 0.1997, "Hartree–Fock": 0.2, "MP2": 0.1997, "CCSD(T)": 0.1997, "ZBL": 0.1917, "Kr–C": 0.1983, "Molière": 0.194}, "formulas'_errors_in_%_of_r²SCAN's_distance": {"ZBL": -3.9, "Kr–C": -0.7, "Molière": -2.8}, "of_the_methods_but_Hartree–Fock": {"spread_in_%_of_r²SCAN's_distance": 0.2, "against_ZBL": "all stop the atoms farther apart"}}]}, "momentum_transfer_cross_section": {"about": "The classical scattering integral of 1 − cos θ over the impact area, at that energy in the centre-of-mass frame, by our own quadrature. A calculated curve counts only where it's positive, so the pair's attraction is left out. The nuclear stopping is the energy that the moving atom loses to one at rest, integrated over the impact area, and so is that area times half its loss in a head-on collision. It's for the elements' mean masses, and leaves out electronic stopping.", "values": [{"energy_eV": 100, "area_Å²": {"r²SCAN": 1.99, "LDA": 1.96, "PBE0": 1.99, "ωB97M-V": 1.99, "Hartree–Fock": 2.01, "MP2": 1.99, "CCSD(T)": 1.99, "ZBL": 2.23, "Kr–C": 2.56, "Molière": 3.04}, "formulas'_errors_in_%_of_r²SCAN's_area": {"ZBL": 12.2, "Kr–C": 28.8, "Molière": 52.7}, "nuclear_stopping": {"O on S": {"energy_in_the_laboratory_eV": 150, "eV_Å²": {"r²SCAN": 132.0, "ZBL": 148.0}}, "S on O": {"energy_in_the_laboratory_eV": 300, "eV_Å²": {"r²SCAN": 265.0, "ZBL": 298.0}}}}, {"energy_eV": 300, "area_Å²": {"r²SCAN": 1.17, "LDA": 1.16, "PBE0": 1.17, "ωB97M-V": 1.17, "Hartree–Fock": 1.18, "MP2": 1.17, "CCSD(T)": 1.17, "ZBL": 1.12, "Kr–C": 1.28, "Molière": 1.46}, "formulas'_errors_in_%_of_r²SCAN's_area": {"ZBL": -4.4, "Kr–C": 9.2, "Molière": 24.7}, "nuclear_stopping": {"O on S": {"energy_in_the_laboratory_eV": 450, "eV_Å²": {"r²SCAN": 233.0, "ZBL": 223.0}}, "S on O": {"energy_in_the_laboratory_eV": 901, "eV_Å²": {"r²SCAN": 467.0, "ZBL": 447.0}}}}, {"energy_eV": 1000, "area_Å²": {"r²SCAN": 0.483, "LDA": 0.48, "PBE0": 0.483, "ωB97M-V": 0.483, "Hartree–Fock": 0.486, "MP2": 0.483, "CCSD(T)": 0.484, "ZBL": 0.463, "Kr–C": 0.519, "Molière": 0.542}, "formulas'_errors_in_%_of_r²SCAN's_area": {"ZBL": -4.3, "Kr–C": 7.5, "Molière": 12.2}, "nuclear_stopping": {"O on S": {"energy_in_the_laboratory_eV": 1499, "eV_Å²": {"r²SCAN": 322.0, "ZBL": 308.0}}, "S on O": {"energy_in_the_laboratory_eV": 3004, "eV_Å²": {"r²SCAN": 645.0, "ZBL": 617.0}}}}, {"energy_eV": 3000, "area_Å²": {"r²SCAN": 0.192, "LDA": 0.191, "PBE0": 0.192, "ωB97M-V": 0.192, "Hartree–Fock": 0.193, "MP2": 0.192, "CCSD(T)": 0.192, "ZBL": 0.179, "Kr–C": 0.195, "Molière": 0.191}, "formulas'_errors_in_%_of_r²SCAN's_area": {"ZBL": -6.8, "Kr–C": 1.6, "Molière": -0.5}, "nuclear_stopping": {"O on S": {"energy_in_the_laboratory_eV": 4497, "eV_Å²": {"r²SCAN": 383.0, "ZBL": 358.0}}, "S on O": {"energy_in_the_laboratory_eV": 9012, "eV_Å²": {"r²SCAN": 768.0, "ZBL": 716.0}}}}]}, "electronic_states": {"about": "In r²SCAN. The screening is the energy as a share of the bare nuclei's repulsion. The spin is the excess of electrons with one spin over those with the other, or 2S. Where S² is well over S(S + 1), the determinant mixes several spin states, and its spin needn't be the true ground state's. Other methods' spins are given where their lowest configuration's differs. A dipole is positive if the second atom's end is. The next configuration's energy is over the lowest's, and is given only where one that was run lies within 1 eV. It has to differ in its numbers of σ, π, δ or φ electrons, or of doubly filled orbitals.", "values": [{"distance_Å": 0.1, "screening": 0.521, "electrons": "13 σ, 11 π", "spin": 2, "S²": 2.01, "highest_filled_level_eV": -2.81, "dipole_D": 3.6, "spin_in_other_methods": {"LDA": 0, "MP2": 0}, "next_configuration_eV": 0.41, "starts_tried": 15}, {"distance_Å": 0.125, "screening": 0.457, "electrons": "12 σ, 12 π", "spin": 0, "S²": 0.0, "highest_filled_level_eV": -1.37, "dipole_D": -2.64, "spin_in_other_methods": {"Hartree–Fock": 2}, "next_configuration_eV": 0.33, "starts_tried": 14}, {"distance_Å": 0.15, "screening": 0.406, "electrons": "12 σ, 12 π", "spin": 0, "S²": 0.0, "highest_filled_level_eV": -2.26, "dipole_D": -3.34, "spin_in_other_methods": {"Hartree–Fock": 2}, "starts_tried": 10}, {"distance_Å": 0.2, "screening": 0.324, "electrons": "12 σ, 12 π", "spin": 0, "S²": 0.0, "highest_filled_level_eV": -4.8, "dipole_D": -4.05, "starts_tried": 6}, {"distance_Å": 0.25, "screening": 0.258, "electrons": "12 σ, 12 π", "spin": 0, "S²": 0.0, "highest_filled_level_eV": -6.08, "dipole_D": -4.38, "starts_tried": 5}, {"distance_Å": 0.3, "screening": 0.205, "electrons": "12 σ, 12 π", "spin": 0, "S²": 0.0, "highest_filled_level_eV": -6.17, "dipole_D": -4.49, "starts_tried": 5}, {"distance_Å": 0.35, "screening": 0.164, "electrons": "12 σ, 12 π", "spin": 0, "S²": 0.0, "highest_filled_level_eV": -5.94, "dipole_D": -4.47, "starts_tried": 5}, {"distance_Å": 0.4, "screening": 0.133, "electrons": "12 σ, 12 π", "spin": 0, "S²": 0.0, "highest_filled_level_eV": -5.65, "dipole_D": -4.43, "starts_tried": 6}, {"distance_Å": 0.45, "screening": 0.111, "electrons": "12 σ, 12 π", "spin": 0, "S²": 0.0, "highest_filled_level_eV": -5.36, "dipole_D": -4.43, "starts_tried": 7}, {"distance_Å": 0.5, "screening": 0.0935, "electrons": "12 σ, 12 π", "spin": 0, "S²": 0.0, "highest_filled_level_eV": -5.09, "dipole_D": -4.47, "starts_tried": 8}, {"distance_Å": 0.6, "screening": 0.0693, "electrons": "13 σ, 11 π", "spin": 2, "S²": 2.01, "highest_filled_level_eV": -4.27, "dipole_D": -3.08, "next_configuration_eV": 0.99, "starts_tried": 14}, {"distance_Å": 0.7, "screening": 0.0469, "electrons": "14 σ, 10 π", "spin": 2, "S²": 2.01, "highest_filled_level_eV": -4.83, "dipole_D": -1.62, "starts_tried": 10}, {"distance_Å": 0.8, "screening": 0.0286, "electrons": "14 σ, 10 π", "spin": 2, "S²": 2.01, "highest_filled_level_eV": -4.37, "dipole_D": -1.58, "starts_tried": 9}, {"distance_Å": 0.9, "screening": 0.016, "electrons": "14 σ, 10 π", "spin": 2, "S²": 2.0, "highest_filled_level_eV": -4.39, "dipole_D": -1.23, "starts_tried": 8}, {"distance_Å": 1.0, "screening": 0.00759, "electrons": "14 σ, 10 π", "spin": 2, "S²": 2.01, "highest_filled_level_eV": -4.62, "dipole_D": -0.71, "starts_tried": 8}, {"distance_Å": 1.1, "screening": 0.00221, "electrons": "14 σ, 10 π", "spin": 2, "S²": 2.01, "highest_filled_level_eV": -4.96, "dipole_D": -0.15, "starts_tried": 8}, {"distance_Å": 1.2, "screening": -0.00114, "electrons": "14 σ, 10 π", "spin": 2, "S²": 2.01, "highest_filled_level_eV": -5.37, "dipole_D": 0.39, "starts_tried": 14}, {"distance_Å": 1.3, "screening": -0.00313, "electrons": "14 σ, 10 π", "spin": 2, "S²": 2.01, "highest_filled_level_eV": -5.8, "dipole_D": 0.84, "starts_tried": 14}]}, "convergence_with_the_basis": [{"distance_Å": 0.2, "r²SCAN_eV": {"double_zeta": 3002.9, "triple_zeta": 2989.1, "quadruple_zeta": 2988.4}, "triple_over_quadruple_in_%": 0.0}, {"distance_Å": 0.5, "r²SCAN_eV": {"double_zeta": 349.1, "triple_zeta": 344.6, "quadruple_zeta": 344.4}, "triple_over_quadruple_in_%": 0.1}, {"distance_Å": 0.9, "r²SCAN_eV": {"double_zeta": 33.25, "triple_zeta": 32.69, "quadruple_zeta": 32.65}, "triple_over_quadruple_in_%": 0.1}, {"distance_Å": 1.1, "r²SCAN_eV": {"double_zeta": 4.048, "triple_zeta": 3.708, "quadruple_zeta": 3.686}, "triple_over_quadruple_in_%": 0.6}], "against_VASP": {"about": "How close VASP's PAW files can come. These are other runs than those above: r²SCAN without spin and with Fermi smearing of 0.3 eV, for the pair and its atoms, so that both codes treat spin and occupations alike. The values are free energies. VASP had its PBE-made files, a cubic box of 11 Å and the stated cutoff. Its error is against PySCF with all electrons, and includes those of its frozen cores, its overlapping spheres, its cutoff and its box, and that of PySCF's basis. The box's reached 3.5% in tests with Cs, at 3 eV. VASP's error is given as a percentage only where the all-electron repulsion is over 3 eV. A null is a run that didn't converge or finish, as VASP's may not where its spheres overlap far.", "values": [{"distance_Å": 0.6, "all_electrons_eV": 210.9, "VASP_eV": {"O and S at 400 eV": 187.1, "O_h_GW and S_h at 900 eV": 193.2}, "error_in_%": {"O and S at 400 eV": -11.3, "O_h_GW and S_h at 900 eV": -8.4}}, {"distance_Å": 0.7, "all_electrons_eV": 122.0, "VASP_eV": {"O and S at 400 eV": 105.0, "O_h_GW and S_h at 900 eV": 111.4}, "error_in_%": {"O and S at 400 eV": -13.9, "O_h_GW and S_h at 900 eV": -8.7}}, {"distance_Å": 0.8, "all_electrons_eV": 64.45, "VASP_eV": {"O and S at 400 eV": 55.05, "O_h_GW and S_h at 900 eV": 59.9}, "error_in_%": {"O and S at 400 eV": -14.6, "O_h_GW and S_h at 900 eV": -7.1}}, {"distance_Å": 0.9, "all_electrons_eV": 31.12, "VASP_eV": {"O and S at 400 eV": 25.95, "O_h_GW and S_h at 900 eV": 29.38}, "error_in_%": {"O and S at 400 eV": -16.6, "O_h_GW and S_h at 900 eV": -5.6}}, {"distance_Å": 1.0, "all_electrons_eV": 12.39, "VASP_eV": {"O and S at 400 eV": 9.651, "O_h_GW and S_h at 900 eV": 11.73}, "error_in_%": {"O and S at 400 eV": -22.1, "O_h_GW and S_h at 900 eV": -5.4}}, {"distance_Å": 1.1, "all_electrons_eV": 2.079, "VASP_eV": {"O and S at 400 eV": 0.778, "O_h_GW and S_h at 900 eV": 1.788}}, {"distance_Å": 1.2, "all_electrons_eV": -3.405, "VASP_eV": {"O and S at 400 eV": -3.93, "O_h_GW and S_h at 900 eV": -3.556}}, {"distance_Å": 1.3, "all_electrons_eV": -6.122, "VASP_eV": {"O and S at 400 eV": -6.295, "O_h_GW and S_h at 900 eV": -6.201}}, {"distance_Å": 1.4, "all_electrons_eV": -7.26, "VASP_eV": {"O and S at 400 eV": -7.308, "O_h_GW and S_h at 900 eV": -7.297}}, {"distance_Å": 1.5, "all_electrons_eV": -7.503, "VASP_eV": {"O and S at 400 eV": -7.519, "O_h_GW and S_h at 900 eV": -7.518}}, {"distance_Å": 1.6, "all_electrons_eV": -7.25, "VASP_eV": {"O and S at 400 eV": -7.259, "O_h_GW and S_h at 900 eV": -7.253}}, {"distance_Å": 1.8, "all_electrons_eV": -6.087, "VASP_eV": {"O and S at 400 eV": -6.091, "O_h_GW and S_h at 900 eV": -6.085}}]}, "run_times": ["a free atom's levels in PySCF, in r²SCAN and then Hartree–Fock, to choose its frozen core, 2 runs (1 atoms): 2 to 3 s each on 16 vCPUs (AMD EPYC).", "all-electron runs of a free atom in PySCF: a search of its configurations in r²SCAN, and then LDA, PBE0, ωB97M-V, Hartree–Fock, MP2 and CCSD(T), 2 runs (1 atoms): 5 to 21 s each on 16 vCPUs (AMD EPYC).", "all-electron runs of the pair at each distance in PySCF: a search of its configurations in r²SCAN, and then LDA, PBE0, ωB97M-V, Hartree–Fock, MP2 and CCSD(T) (2 atoms): 1,031 s on 16 vCPUs (AMD EPYC).", "a search of the pair's configurations, in all-electron Hartree–Fock in PySCF (2 atoms): 22 s on 16 vCPUs (Intel Xeon).", "all-electron r²SCAN single points without spin in PySCF, of the pair and its atoms (2 atoms): 25 s on 16 vCPUs (AMD EPYC)."]}